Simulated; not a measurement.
{"formula": "CaMgSi2O6", "space_group": "C2/c", "property": "point defect", "of": {"defect": "P on Si's site"}, "method": {"name": "HSE06 supercell at one k-point, with the atoms held where r²SCAN left them after a search in PBEsol, and corrected for its size", "program": "VASP 6.6.1, with our DFT code for the band gap and the permittivities, and pydefect 0.10.1 for the correction"}, "notes": ["Charges from +1 to −1 were calculated, in a supercell of 60 atoms whose images lie 9.6 Å apart. There, at one mean-value k-point, away from Γ, VASP relaxed twelve defect structures with PBEsol, and then, with r²SCAN, the best at each charge that the defect held. A relaxation stops, often at its first step in the second functional, once it is predicted to gain under 4 meV more in the first or 8 meV in the second, and that gain is counted. One that runs out of steps may have up to 50 meV left. The size correction (after Kumagai and Oba) uses a static permittivity of 6.0 to 7.0 by axis.", "Only the nearest neighbours are listed, so longer bonds may be left out.", "The remaining notes are on the crystal's structure and ground state.", "The gap in r²SCAN is typically 20 to 30% too narrow, by our tests."], "caution": "Some of these results are doubtful; see the notes after them.", "structure": {"cell": {"a": 10.012, "b": 9.699, "c": 5.505, "beta": 110.84}, "sites": [["Ca", "4e", 0, 0.107, 0.25], ["Mg", "4e", 0, 0.7601, 0.25], ["Si", "8f", 0.1996, 0.417, 0.1987], ["O", "8f", 0.1143, 0.2751, 0.1114], ["O", "8f", 0.1272, 0.096, 0.6861], ["O", "8f", 0.1547, 0.4882, 0.4315]], "relaxed_in": "r²SCAN", "starting_structure": "a calculated one from the Materials Project"}, "values": {"host_band_gap_eV": 6.5, "stable_charges": [1, -1], "transition_levels": [{"charges": "+1/-1", "above_valence_band_eV": 4.44, "below_conduction_band_eV": 2.06}]}, "ground_state": {"method": "r²SCAN", "program": "our DFT code", "energy_above_hull_meV_per_atom": 80, "magnetic_order": "none"}, "notes_on_the_results": {"notes": ["VASP then ran HSE06 on three of the defect's structures and on the perfect cell, with the atoms held. Those are the states that were stable in r²SCAN or might become so, and the hybrid hasn't tested any other charge. The valence-band top is the perfect cell's highest level, moved by r²SCAN's step from its k-point to the true top, and the gap of 6.5 eV is HSE06's by our DFT code.", "As the Fermi level rises through the gap, the defect's charge goes from +1 to −1. (+1/−1) lies 4.44 eV above the valence-band top and 2.06 eV below the conduction-band bottom. It takes more than one electron at once (negative U), and there the charge 0 lies 1.03 eV higher.", "Counting from the valence-band top, the study from r²SCAN's energies, in the same gap, has (+1/−1) at 4.34 eV.", "At a charge of +1, it has 4 O at 1.52 to 1.57 Å, where Si had 4 O at 1.60 to 1.66 Å. At a charge of −1, it has 3 O at 1.58 to 1.73 Å, where Si had 4 O at 1.60 to 1.66 Å (of which 1 O is now 2.70 Å away), and one O atom has moved 1.3 Å away from the defect's site.", "At a charge of −1 at least one starting structure didn't settle, or rearranged the whole cell, and is left out.", "HSE06 often makes so wide a gap too narrow, by a few tenths of an eV or, in the widest, by over 2 eV, so levels may lie further from one edge or both than is given, and one just inside the true gap may be missed.", "The remaining notes are on the crystal's structure and ground state.", "The crystal lies 80 meV per atom above another structure of this formula, a measured one (COD 1000007) in space group C2/c too but with its atoms arranged differently."], "on_the_method": {"known_error": "Twenty donors' levels were 0.13 eV from measured ones on average, but the eight deeper than 0.1 eV were 0.3 off and the worst 1.2."}}, "run_times": {"this_property": ["Our DFT code, r²SCAN single point (20 atoms, 36 k-points): 12 s on 4 vCPUs (AMD EPYC).", "Our DFT code, HSE06 single point with band energies (20 atoms, 24 k-points, bands at 1 k-point): 49 s on 16 vCPUs (AMD EPYC).", "Our DFT code, r²SCAN single point with band energies (20 atoms, 75 k-points, bands at 4 k-points): 17 s on 4 vCPUs (AMD EPYC).", "Our DFT code, r²SCAN DFPT Γ-point phonons, permittivity and Born charges with their ground state (20 atoms, 36 k-points, further k-points of its own for the field's response): 26 s on 16 vCPUs (AMD EPYC).", "pydefect, finite-size charge corrections, 13 runs: 2 to 3 s each on 4 vCPUs (AMD EPYC), summing to 36 s.", "Its runs, timed or not, include those on the perfect crystal, and the semilocal search for the defect's structures."]}}